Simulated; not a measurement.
{"series": "Na on In's site in different crystals, at a charge of 0, as a scatterer of heat", "what_changes": "the host, in order of its own conductivity", "about": "These values are gathered from the members' own records, and the series may have further members that aren't given here. A pair of members is compared in the methods that have both. The methods disagree on it if two put it in opposite orders, each by more than any stated margin, and it's otherwise too close to tell if one is within that margin. Signs are counted likewise. A percentage is null where the mean size is within the margin. Agreement between methods doesn't show that they're right.", "quantities": [{"quantity": "the thermal resistivity that 1e20 defects per cm³ add at 300 K, in m K/kW", "methods_and_checks": ["Each value is from VASP's force constants in that method, our T-matrix for one defect, and phono3py's Boltzmann equation, with our own sum over the three lowest branches. HSE06 and PBEsol take part of their force constants from r²SCAN, so the three aren't independent. Scattering by free carriers is left out, and for dopants that give them the measured added resistivity is typically four times r²SCAN's. For other impurities r²SCAN's is typically off by a factor of 1.6, either way. Both missed our pass mark of 1.5. Defects nearly always lower the conductivity, so the tally of signs says little here."], "members": [{"member": "In2O3", "note": "It's at 24d (0.2838, 0, 0.25).", "r²SCAN": 20.8, "HSE06": 16.5, "PBEsol": 21.6}, {"member": "ordered InGaZnO4", "r²SCAN": 19.1, "HSE06": 16.9, "PBEsol": 20.7}], "agreement": {"all methods": {"on_each_member's_sign": {"agree": 2, "disagree": 0}, "on_each_pair's_order": {"agree": 0, "disagree": 1}}, "HSE06 against r²SCAN": {"on_each_member's_sign": {"agree": 2, "disagree": 0}, "on_each_pair's_order": {"agree": 0, "disagree": 1}, "mean_difference": -3.25, "mean_absolute_difference_as_percent_of_the_mean_size": 16.3, "mean_absolute_difference_in_changes_between_members_as_percent_of_their_mean_size": 123.5}, "PBEsol against r²SCAN": {"on_each_member's_sign": {"agree": 2, "disagree": 0}, "on_each_pair's_order": {"agree": 1, "disagree": 0}, "mean_difference": 1.2, "mean_absolute_difference_as_percent_of_the_mean_size": 6.0, "mean_absolute_difference_in_changes_between_members_as_percent_of_their_mean_size": 47.1}}}, {"quantity": "the fall in the conductivity, as a mean over directions, at 300 K with 1e20 defects per cm³, in per cent", "methods_and_checks": ["Each value is from VASP's force constants in that method, our T-matrix for one defect, and phono3py's Boltzmann equation, with our own sum over the three lowest branches. HSE06 and PBEsol take part of their force constants from r²SCAN, so the three aren't independent. Scattering by free carriers is left out, and for dopants that give them the measured added resistivity is typically four times r²SCAN's. For other impurities r²SCAN's is typically off by a factor of 1.6, either way. Both missed our pass mark of 1.5. Defects nearly always lower the conductivity, so the tally of signs says little here."], "members": [{"member": "In2O3", "note": "It's at 24d (0.2838, 0, 0.25).", "r²SCAN": 21.1, "HSE06": 16.8, "PBEsol": 20.8}, {"member": "ordered InGaZnO4", "r²SCAN": 32.0, "HSE06": 30.1, "PBEsol": 32.6}], "agreement": {"margin": 1.0, "all methods": {"on_each_member's_sign": {"agree": 2, "disagree": 0}, "on_each_pair's_order": {"agree": 1, "disagree": 0}}, "HSE06 against r²SCAN": {"on_each_member's_sign": {"agree": 2, "disagree": 0}, "on_each_pair's_order": {"agree": 1, "disagree": 0}, "mean_difference": -3.1, "mean_absolute_difference_as_percent_of_the_mean_size": 11.7, "mean_absolute_difference_in_changes_between_members_as_percent_of_their_mean_size": 22.0}, "PBEsol against r²SCAN": {"on_each_member's_sign": {"agree": 2, "disagree": 0}, "on_each_pair's_order": {"agree": 1, "disagree": 0}, "mean_difference": 0.15, "mean_absolute_difference_as_percent_of_the_mean_size": 1.7, "mean_absolute_difference_in_changes_between_members_as_percent_of_their_mean_size": 8.3}}}, {"quantity": "the guest's mean stiffness against being moved alone, as a change in per cent from that of the atom that it replaces", "methods_and_checks": ["Each value is from VASP's force constants in that method, our T-matrix for one defect, and phono3py's Boltzmann equation, with our own sum over the three lowest branches. HSE06 and PBEsol take part of their force constants from r²SCAN, so the three aren't independent. Scattering by free carriers is left out, and for dopants that give them the measured added resistivity is typically four times r²SCAN's. For other impurities r²SCAN's is typically off by a factor of 1.6, either way. Both missed our pass mark of 1.5."], "members": [{"member": "In2O3", "note": "It's at 24d (0.2838, 0, 0.25).", "r²SCAN": -57.0, "HSE06": -60.0, "PBEsol": -59.0}, {"member": "ordered InGaZnO4", "r²SCAN": -59.0, "HSE06": -61.0, "PBEsol": -60.0}], "agreement": {"margin": 2.0, "all methods": {"on_each_member's_sign": {"agree": 2, "disagree": 0}, "on_each_pair's_order": {"agree": 0, "disagree": 0, "too_close_to_tell": 1}}, "HSE06 against r²SCAN": {"on_each_member's_sign": {"agree": 2, "disagree": 0}, "on_each_pair's_order": {"agree": 0, "disagree": 0, "too_close_to_tell": 1}, "mean_difference": -2.5, "mean_absolute_difference_as_percent_of_the_mean_size": 4.3, "mean_absolute_difference_in_changes_between_members_as_percent_of_their_mean_size": null}, "PBEsol against r²SCAN": {"on_each_member's_sign": {"agree": 2, "disagree": 0}, "on_each_pair's_order": {"agree": 0, "disagree": 0, "too_close_to_tell": 1}, "mean_difference": -1.5, "mean_absolute_difference_as_percent_of_the_mean_size": 2.6, "mean_absolute_difference_in_changes_between_members_as_percent_of_their_mean_size": null}}}]}